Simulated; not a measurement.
{"formula": "SrBi2O6", "space_group": "P-31m", "property": "relaxed structure and ground state", "method": {"name": "PBEsol", "program": "dft", "in_general": "The crystal is relaxed with density functional theory in a plane-wave PAW code, using PBEsol, a GGA functional, with spin. DFT starts from a learned potential's guess (PET-MAD or PET-OMat) where that lies near the starting structure, and from the starting structure too where the guess goes far. A few collinear magnetic orders are tried wherever a moment survives, and the relaxation keeps the starting symmetry unless such an order lowers it. All this is at 0 K, for perfectly ordered crystals, without zero-point energy, spin–orbit coupling, a Hubbard U or long-range dispersion forces."}, "values": {"volume_Å3_per_atom": 15.96, "density_g_per_cm3": 6.96, "formation_energy_eV_per_atom": -1.425, "band_gap_eV": 1.31, "least_direct_gap_eV": 1.6, "magnetic_order": "none"}, "structure": {"cell": {"a": 5.571, "c": 5.342}, "sites": [["Sr", "1a", 0, 0, 0], ["Bi", "2d", "1/3", "2/3", 0.5], ["O", "6k", 0.3696, 0, 0.2803]], "relaxed_in": "PBEsol", "starting_structure": "a measured one from the Crystallography Open Database", "before_relaxation": {"space_group": "P-31m", "cell": {"a": 5.541, "c": 5.34}, "sites": [["Sr", "1a", 0, 0, 0], ["Bi", "2d", "1/3", "2/3", 0.5], ["O", "6k", 0.3722, 0, 0.2764]]}}, "measured": ["Measured at an unlisted temperature: a = 5.541 Å and c = 5.340 Å (Kumada et al., Journal of Asian Ceramic Societies 2, 150, 2014; COD 1544910). The relaxed volume is 1.1% larger. In the measured cell, the relaxed fractional coordinates put every atom within 0.03 Å of its measured place."], "notes_on_the_results": {"notes": ["Relaxed SrBi₂O₆: space group P-31m, 9 atoms in the primitive cell, 15.96 Å³ per atom, 6.96 g/cm³", "Neighbours: Sr has 6 O at 2.55 Å [SrO₆ octahedron]. Bi has 6 O at 2.12 Å [BiO₆ octahedron, angles 81 to 95°]. O has 2 Bi at 2.12 Å (99° apart) and 1 Sr at 2.55 Å. The shortest Bi–Bi distance is 3.22 Å.", "Formation energy: −1.425 eV per atom, from fcc Sr (space group Fm-3m), rhombohedral Bi (space group R-3m) and O₂ molecules.", "Magnetism: no moments survive from a start with parallel spins.", "Band gap (PBEsol): 1.31 eV, indirect, from a point near k = (0.34, 0.33, 0.24) to Γ. The least direct gap is 1.60 eV, at Γ. Here k is in the reciprocal axes of the conventional cell."]}, "run_times": {"this_calculation": ["PBEsol single point, 2 runs (9 atoms): 5 s (80 k-points, spin-polarised) and 5 s (7×7×7 k-mesh) on 4 vCPUs (AMD EPYC).", "PBEsol relaxation (9 atoms, 80 k-points, 6 steps): 6 s on 4 vCPUs (AMD EPYC).", "PBEsol single point with band energies, 2 runs (9 atoms, 80 k-points): 4 s (bands at 15 k-points) and 6 s (bands at 66 k-points) on 4 vCPUs (AMD EPYC).", "Together these used 1.7 vCPU-minutes."]}}